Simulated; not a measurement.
{"property": "adsorption energy", "adsorbate": "SiH3(NEt2)", "adsorbate_name": "(diethylamino)silane", "adsorbate_formula": "C4H13NSi", "surface": "bare Ru(0001)", "series": ["Adsorption of the monoaminosilanes on bare Ru(0001), changing the amino group", "Adsorption of SiH3(NEt2) on the close-packed faces of bare metals, changing the metal", "Adsorption of SiH3(NEt2) on the metals, nitrides and oxides that meet in selective deposition, changing the surface", "Adsorption of SiH3(NEt2) on Ru(0001), changing how the surface is ended"], "definition": "The energy of the slab with one adsorbate, less those of the relaxed clean slab and the free adsorbate, so that a negative one means binding. It has no zero-point, thermal or spin–orbit term.", "method": "Plane-wave PAW DFT, with a dipole correction and Gaussian smearing of 0.2 eV, extrapolated to none. r²SCAN+rVV10 relaxed the slabs at a cutoff of 570 eV with a shifted 2×2 mesh, and their energies are single points with a shifted 3×3 mesh. rev-vdW-DF2 and vdW-DF2 each relaxed the lowest structure and its references again, with no search of its own (so a looser form may be lower in it) and with the slab scaled to its own lattice, at 510 eV (570 for vdW-DF2). The free adsorbate is in a box, at Γ with 0.01 eV of smearing, relaxed from a conformer that the learned potential OrbMol chose. The DFT code's cutoffs are the middle of a smooth edge, and its single points have its search for lower electronic states. The slab's runs have no spin.", "slab": "The slab was cut from the bulk crystal, with 4 atomic layers. The lowest 2 are held at the bulk's places. Its cell has 64 Ru, and one adsorbate on one side, which is 0.99 per nm².", "search": "The learned potential PET-MAD with D3 and another learned potential proposed poses from 240 starts and 48 further moves. DFT took a few steps in 12 trials, and went on to relax 9. The search was for the whole molecule, and didn't look for its reactions, whose products may lie much lower. Starts were put in contact, so a barrier may lie between the gas and a structure here.", "known_errors": "Against 21 measured energies of atoms, CH₃, CO and NO on late transition metals, most at a higher coverage than ours, r²SCAN+rVV10 failed our check. It missed them by 0.55 eV on average (23% of their mean), always binding too strongly, and changes between like cases by 0.14 eV (38%). The other methods' errors in the energies were 20% in rev-vdW-DF2, 8% in vdW-DF2 and 8% in RPBE. For CO and NO alone r²SCAN+rVV10's error was 51%, and it put CO on another site on 4 of 5 metals where it is measured on top. None of those adsorbates had Si. Against the RPA on its own structures, on Cu, Ru, Mo and TiN, r²SCAN+rVV10 bound molecules more strongly by 0.42 eV on average (44%, in 38 cases), and atoms and radicals by 0.45 eV (12%, in 17). rev-vdW-DF2 did so by 21% and 13%. In 70 random cases, two searches that were at least as thorough as this one differed by over 0.05 eV in five (by up to 1.2 eV, or about 50%), and in a sixth only one of them found a minimum with the molecule whole. So a lower structure is missed in a few per cent or more. In 25 cases, 1.3 to 2 times the area moved the energy by 0.02 eV on average (1%), and 0.19 at most. On ten metallic faces two more held layers moved CO's and O's energies by 0.06 eV on average (2%), and by 0.13 at most.", "outcome": "No start stayed whole when DFT relaxed it, even one that began with no bond to the surface, so there is no value for the whole adsorbate. The rest is for the lowest product of those starts or of the same at other sites, which needn't be the lowest that there is.", "energy_of_that_product_eV": {"r²SCAN+rVV10": -4.51, "rev-vdW-DF2": -3.99, "vdW-DF2": -1.64}, "agreement": "The 3 functionals agree on the sign. They span 2.87 eV, or 64% of r²SCAN+rVV10's value.", "in_r²SCAN+rVV10": {"geometry": {"about": "A bond here is a distance within 0.4 Å of the sum of two covalent radii, or 0.3 Å with H.", "binding": "It is split into C4H10NSi (bonded to the surface's Ru) and 3 × H (bonded to the surface's Ru). Within the adsorbate 2 Si–H and 1 C–H bonds opened.", "bonds_to_the_surface": {"adsorbate Si (which had bonds to 3 H and 1 N) to surface Ru": {"ang": [2.34, 2.34, 2.67], "bond_index_ICOBI": [0.66, 0.65, 0.15]}, "adsorbate C (which had bonds to 1 C and 3 H) to surface Ru": {"ang": [2.16, 2.35], "bond_index_ICOBI": [0.55, 0.2]}, "adsorbate H (which had bonds to 1 Si) to surface Ru": {"ang": [1.8, 1.81, 1.92, 1.93, 1.95, 1.95], "bond_index_ICOBI": [0.28, 0.27, 0.21, 0.2, 0.2, 0.19]}, "adsorbate N (which had bonds to 2 C and 1 Si) to surface Ru": {"ang": [2.22], "bond_index_ICOBI": [0.35]}, "adsorbate H (which had bonds to 1 C) to surface Ru": {"ang": [1.88, 1.88, 1.89, 1.9], "bond_index_ICOBI": [0.23, 0.23, 0.1, 0.22]}}, "height_of_its_lowest_C_over_the_outermost_Ru_ang": 1.87, "its_most_changed_bonds_free_and_adsorbed_ang": {"Si–N": [[1.716, 1.824]], "C–H": [[1.091, 1.162], [1.091, 1.099], [1.093, 1.1], [1.1, 1.096]], "C–N": [[1.46, 1.487], [1.459, 1.481]]}, "largest_move_in_the_slab_but_for_H_ang": {"Ru": 0.13}, "shortest_distance_to_its_periodic_images_ang": 4.29}, "rVV10's_term_within_the_whole_eV": -0.87, "bader_charges_e": {"net_on_the_adsorbate's_atoms": -0.61, "at_its_closest_bonds_before_and_after": {"adsorbate N (which had bonds to 2 C and 1 Si)": [-1.54, -1.39], "adsorbate Si (which had bonds to 3 H and 1 N)": [2.9, 1.83], "adsorbate H (which had bonds to 1 C)": [0.0, -0.29], "adsorbate C (which had bonds to 1 C and 3 H)": [0.04, -0.26]}}, "dipole_of_the_free_adsorbate_debye": 1.23, "work_function_clean_and_covered_eV": [5.15, 4.08], "d_band_centre_of_the_clean_site_from_the_fermi_level_eV": {"Ru": -1.59}, "other_relaxed_structures": [{"binding": "It is split into C4H10NSi (bonded to the surface's Ru) and 3 × H (bonded to the surface's Ru). Within the adsorbate 3 Si–H bonds opened.", "energy_from_the_same_zero_eV": -4.48}], "structure": {"about": "In Å, from the slab's nearest atom, with z along the outward normal.", "cell_ang": [[10.788, 0.0, 0.0], [-5.394, 9.343, 0.0], [0.0, 0.0, 27.0]], "adsorbate": ["Si -1.08 0.98 1.83", "H -0.54 1.37 3.17", "H -1.39 3.88 1.03", "H 1.26 -0.74 1.05", "C -4.84 1.33 1.82", "C -3.68 1.05 2.77", "N -2.65 0.14 2.19", "C -2.62 -1.18 2.87", "C -2.09 -1.14 4.30", "H -5.56 1.99 2.32", "H -5.44 0.34 1.81", "H -4.11 3.93 0.98", "H -3.21 2.00 3.04", "H -4.05 0.60 3.70", "H -1.97 -1.84 2.27", "H -3.62 -1.61 2.82", "H -2.67 -0.48 4.94", "H -2.14 -2.15 4.72", "H -1.05 -0.81 4.32"], "nearest_atoms_of_the_slab": ["Ru 0.00 0.00 0.00", "Ru -1.38 2.40 -0.01", "Ru -5.45 4.73 -0.06", "Ru -4.14 2.31 0.02", "Ru -5.42 0.04 -0.06", "Ru -2.73 4.74 -0.04", "Ru 1.33 -2.32 -0.06", "Ru -0.02 4.72 -0.06", "Ru 2.66 0.03 -0.07", "Ru -2.74 0.01 -0.03", "Ru -1.38 -2.34 -0.09", "Ru -6.83 2.38 -0.09", "Ru -4.10 -2.33 -0.09", "Ru 1.33 2.38 -0.08", "Ru -1.39 7.02 -0.08", "Ru -5.42 3.14 -2.11", "Ru -4.08 5.47 -2.12", "Ru -2.73 3.16 -2.14", "Ru -0.03 -1.54 -2.13", "Ru -0.02 3.14 -2.14", "Ru 1.32 0.81 -2.13", "Ru -1.38 5.48 -2.12", "Ru 2.66 -1.53 -2.13", "Ru -2.74 -4.65 -0.08"]}}, "as_the_other_functionals_relaxed_it": {"rev-vdW-DF2": {"lattice_longer_by_percent": 0.5, "bond_from_its_Si_to_Ru_ang": 2.35}, "vdW-DF2": {"lattice_longer_by_percent": 3.6, "bond_from_its_Si_to_Ru_ang": 2.39}}, "orbital_levels_from_the_vacuum_eV": {"about": "An empty level within 1.2 eV of the vacuum is left out.", "r²SCAN+rVV10": {"free_adsorbate": {"highest_filled": -5.28}}}, "runs_below": "They are those on the slab with its adsorbate, and any that ran out of memory. The references' had like inputs, and are left out with their warnings. The first steps were stopped after six on purpose, which the DFT code can call a failure.", "run_times": ["relaxations with a learned potential, and not DFT (83 atoms): 44 s on one shared H100.", "search for poses with the learned potential PET-MAD-S 1.6.0 and D3 (83 atoms): 845 s on 16 vCPUs (AMD EPYC).", "r²SCAN+rVV10 first steps from several poses in the DFT code, 4 runs (83 atoms): 309 to 952 s each on 8 vCPUs (AMD EPYC).", "r²SCAN+rVV10 relaxation, 8 runs (83 atoms): 392 to 1,238 s each on 8 vCPUs (AMD EPYC).", "r²SCAN+rVV10 single point, 2 runs (83 atoms): 318 to 520 s each on 8 vCPUs (AMD EPYC).", "rev-vdW-DF2 relaxation (83 atoms): 438 s on 8 vCPUs (Intel Xeon).", "rev-vdW-DF2 single point (83 atoms): 168 s on 8 vCPUs (Intel Xeon).", "vdW-DF2 relaxation (83 atoms): 186 s on 8 vCPUs (AMD EPYC).", "vdW-DF2 single point (83 atoms): 259 s on 8 vCPUs (Intel Xeon)."]}